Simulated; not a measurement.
{"formula": "ZnGeP2", "space_group": "I-42d", "property": "the elastic constants, and the bulk, shear and Young's moduli", "method": {"name": "small strains, starting from the crystal as relaxed in optB88-vdW", "program": "VASP 6.6.1", "run_in": "optB88-vdW", "as_run": ["VASP strained the relaxed crystal, in optB88-vdW."], "in_general": "The cell is strained slightly along each independent direction, its atoms are relaxed, and the elastic constants are read from the stresses, in the ground state's own method and magnetic order. The moduli are Hill's means for a dense polycrystal at 0 K. They say how a perfect crystal gives at first, and nothing of when it yields or breaks. Our DFT code, VASP or ABINIT gives the forces and stresses, and our own scripts fit the constants to them. Outside our DFT code they also relax the atoms, and they correct VASP's stress for its cutoff."}, "notes": ["VASP strained the relaxed crystal, in optB88-vdW."], "values": {"bulk_modulus_in_GPa": 74, "shear_modulus_in_GPa": 49, "Young's_modulus_in_GPa": 120}, "structure": {"cell": {"a": 5.497, "c": 10.835}, "sites": [["Zn", "4a", 0, 0, 0], ["Ge", "4b", 0, 0, 0.5], ["P", "8d", 0.253, 0.25, 0.125]], "relaxed_in": "optB88-vdW", "starting_structure": "a measured one from the Crystallography Open Database"}, "notes_on_the_results": {"notes": ["Elastic constants in GPa (atoms relaxed under strains of about 1%, x along a and y in the plane of a and b): C₁₁ = 119, C₁₂ = 51.0, C₁₃ = 52.5, C₃₃ = 118, C₄₄ = 62.8, C₆₆ = 61.6.", "A polycrystal, by Hill's mean: bulk modulus 74.3 GPa, shear modulus 48.6 GPa, Young's modulus 120 GPa, Poisson's ratio 0.23."]}, "run_times": {"this_calculation": ["The learned potential PET-OMat, finite-difference Hessian to precondition DFT's relaxation, 4 runs (8 atoms): 10 to 11 s each on 4 vCPUs (AMD EPYC), summing to 41 s.", "VASP, optB88-vdW relaxation in a fixed cell for the elastic constants, 4 runs (8 atoms, 147 k-points, 2 steps): 64 s to 3.5 min each on 16 vCPUs (AMD EPYC), summing to 8.5 min.", "Together these used 2.3 vCPU-hours."]}}